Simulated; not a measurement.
{"formula": "LaPtCuGe2", "space_group": "P4/nmm", "property": "plasma frequency and Fermi velocity", "method": {"name": "r²SCAN", "program": "The DFT code and BoltzTraP2 26.3.1", "known_error": "In our tests on 28 metals, its plasma frequencies missed the measured ones by 13% in the median and were mostly too high, most of all in the magnets Fe and FeSn, at 1.7 and 2.6 times the measured."}, "notes": ["BoltzTraP2 interpolated the bands from 2090 irreducible k-points. The sums over the Fermi surface are at 300 K, without spin–orbit coupling. The plasma frequency is Drude's, unscreened. All electrons are taken to have one mean free path λ, which isn't calculated. Correlations that make electrons heavier are left out."], "values": {"plasma_frequency_eV": 5.07, "rms_fermi_velocity_1e5_m_per_s": 7.02, "resistivity_times_mean_free_path_1e-16_ohm_m2": 14.3, "lowest_plasma_frequency_eV": 3.92, "highest_plasma_frequency_eV": 5.55, "resistivity_times_mean_free_path_along_best_axis_1e-16_ohm_m2": 12.1, "resistivity_times_mean_free_path_along_worst_axis_1e-16_ohm_m2": 22.9}, "structure": {"origin_choice": 2, "cell": {"a": 4.328, "c": 10.11}, "sites": [["La", "2c", 0.25, 0.25, 0.2437], ["Pt", "2c", 0.25, 0.25, 0.6254], ["Cu", "2a", 0.75, 0.25, 0], ["Ge", "2b", 0.75, 0.25, 0.5], ["Ge", "2c", 0.25, 0.25, 0.8743]], "relaxed_in": "r²SCAN", "starting_structure": "a calculated one from the Open Quantum Materials Database"}, "ground_state": {"method": "r²SCAN", "program": "dft", "energy_above_hull_meV_per_atom": 0, "magnetic_order": "none"}, "notes_on_the_results": {"notes": ["The plasma frequency is 5.55 eV in the ab plane and 3.92 along c, with a root mean square of 5.07. On their own k-mesh, these sums have 0.38 states per eV and atom at the Fermi level.", "The resistivity times λ is 12.1 × 10⁻¹⁶ Ω m² in the ab plane and 22.9 along c, with a harmonic mean of 14.3.", "The remaining notes are on the crystal's structure and ground state.", "The crystal's relaxation began in space group P2_1/m with 10 atoms in the primitive cell, and ended within 0.03 Å of the higher symmetry of space group P4/nmm."]}, "run_times": {"this_property": ["r²SCAN single point with band energies, 8 runs (10 atoms, 252 k-points): from 13 s (bands at 113 k-points) to 36 s (bands at 804 k-points) on 16 vCPUs (AMD EPYC), summing to 3.5 min.", "BoltzTraP2, band interpolation and Boltzmann transport, 4 runs (10 atoms, 5 bands): from 5 s (113 irreducible k-points) to 16 s (2,090 irreducible k-points) on 4 vCPUs (AMD EPYC), summing to 33 s.", "Together these used 58 vCPU-minutes."]}}